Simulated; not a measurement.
{"formula": "Ba12SrCa3", "space_group": "P4/mmm", "property": "magnetic ground state among collinear orders", "method": {"name": "r²SCAN", "program": "dft", "known_error": "On metals with no moment on V to Ni or in an f shell in our tests, it told rightly whether a magnet has a net moment or is an antiferromagnet in 4 of 7, gave moments to 7 of 18 that have no magnetic order, and made weak magnets' moments several times too large. Its competing phases and elements may have used any of our builds. Put on one zero, their energies agreed within 0.13 meV per atom in nine of ten, but about one magnetic run in fifty ended in another state."}, "notes": ["The moments are spins alone, and a site's is that within a sphere whose radius is about 0.4 of its atom's shortest bond.", "A label such as Ba4 counts that element's sites, in the structure's order.", "The polarisation is averaged over about 0.1 eV."], "caution": "Some of these results are doubtful; see the notes after them.", "values": {"magnetic_order": "ferromagnetic", "kind_of_order_is_decided_in_this_method": false, "net_moment_μB_per_formula_unit": 0.72, "magnetisation_T": 0.008, "site_moments_μB": {"Ba4": 0.03, "Sr": 0.03, "Ca1": 0.04, "Ca2": 0.04}, "spin_polarisation_at_fermi_level_percent": 18, "list_of_orders": [{"order": "parallel spins", "energy_meV_per_magnetic_atom": 0}, {"order": "no moments", "energy_meV_per_magnetic_atom": 23}]}, "structure": {"cell": {"a": 6.94, "c": 20.576}, "sites": [["Ba", "1a", 0, 0, 0], ["Ba", "1b", 0, 0, 0.5], ["Ba", "2g", 0, 0, 0.2522], ["Ba", "4i", 0, 0.5, 0.1292], ["Ba", "4i", 0, 0.5, 0.3762], ["Sr", "1c", 0.5, 0.5, 0], ["Ca", "1d", 0.5, 0.5, 0.5], ["Ca", "2h", 0.5, 0.5, 0.2524]], "relaxed_in": "r²SCAN", "starting_structure": "a calculated one from the Alexandria database"}, "ground_state": {"method": "r²SCAN", "program": "dft", "energy_above_hull_meV_per_atom": 18}, "notes_on_the_results": {"notes": ["By their coarse meshes of k-points, the list's energies can be several meV off.", "The magnetic order is undecided, since no order with opposed spins was tried. The values are for parallel spins. DFT often gives a metal weak moments that the real one lacks, so this one's may not be real.", "This is the lowest state found from two collinear starts. The list's distances and energies, per magnetic atom, are from rougher runs with fewer k-points, on the structure relaxed from parallel spins. With the two compared states relaxed and with the full k-points, the best other state lies 15.8 meV per magnetic atom higher. The atoms that count as magnetic here are 3/4 of the Ba, all of the Sr and all of the Ca."]}}